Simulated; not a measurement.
{"formula": "Li3V2(PO4)3", "space_group": "P2_1/c", "property": "band gap", "method": {"name": "HSE06, without phonons or spin–orbit coupling", "program": "dft", "known_error": "In our tests on seven magnetic oxides of Ti or V, HSE06's gap was 0.9 to 2.2 eV wider than the measured one."}, "notes": ["The least direct gap is taken within one spin.", "HSE06's band edges were sought on its k-mesh, at points where the ground state's bands lie at or near their edges, and where its own levels pointed to a narrower gap. So a place that symmetry doesn't fix is usually taken from those bands, and is only rough.", "Excitations within a partly filled d shell can absorb light far below this gap.", "Coordinates of k are in the reciprocal axes of the conventional cell.", "The remaining notes are on the crystal's structure and ground state.", "r²SCAN+U can choose the wrong magnetic order, or give one to a crystal that really has none."], "caution": "The crystal's structure or ground state is in some doubt; see the notes after the results.", "structure": {"cell": {"a": 8.593, "b": 8.626, "c": 14.721, "beta": 124.97}, "sites": [["Li", "4e", 0.0315, 0.2241, 0.3236], ["Li", "4e", 0.31, 0.1956, 0.2388], ["Li", "4e", 0.3812, 0.5835, 0.3034], ["V", "4e", 0.1362, 0.5409, 0.3885], ["V", "4e", 0.3654, 0.5312, 0.1114], ["P", "4e", 0.0445, 0.101, 0.6488], ["P", "4e", 0.25, 0.6153, 0.6468], ["P", "4e", 0.4572, 0.2497, 0.9931], ["O", "4e", 0.032, 0.2376, 0.1893], ["O", "4e", 0.092, 0.5225, 0.2381], ["O", "4e", 0.095, 0.5902, 0.6674], ["O", "4e", 0.1323, 0.5521, 0.9589], ["O", "4e", 0.1701, 0.5929, 0.5255], ["O", "4e", 0.2257, 0.1099, 0.6496], ["O", "4e", 0.2631, 0.1709, 0.9349], ["O", "4e", 0.3222, 0.7164, 0.1825], ["O", "4e", 0.3825, 0.6331, 0.4331], ["O", "4e", 0.4108, 0.0047, 0.2167], ["O", "4e", 0.4724, 0.1276, 0.5726], ["O", "4e", 0.4736, 0.1851, 0.4015]], "relaxed_in": "r²SCAN+U (U = 1 eV on V)", "starting_structure": "a measured one from the Crystallography Open Database"}, "values": {"band_gap_eV": 3.12, "gap_type": "indirect, but nearly direct", "valence_top_at": "near k = (0.3, 0, −0.17)", "conduction_bottom_at": "zone-boundary point k = (0.5, 0, 0)", "least_direct_gap_eV": 3.13, "least_direct_gap_at": "zone-boundary point k = (0.5, 0, 0)", "sizes_of_the_largest_moments_within_atomic_spheres_μB": {"V": 1.52}}, "ground_state": {"method": "r²SCAN+U", "program": "dft", "energy_above_hull_meV_per_atom": 5, "band_gap_eV": 1.49, "magnetic_order": "ferromagnetic", "kind_of_order_is_decided_in_this_method": false}, "notes_on_the_results": {"notes": ["At their nearest, the two edges' k-points lie 0.24 Å⁻¹ apart.", "Both edges belong to the majority spin.", "The remaining notes are on the crystal's structure and ground state.", "The magnetic order is undecided, since the lowest states are too close to rank with confidence."]}, "run_times": {"this_property": ["HSE06 single point with band energies (80 atoms, 8 k-points, bands at 6 k-points, spin-polarised): 2.6 min on 32 vCPUs (AMD EPYC)."]}}